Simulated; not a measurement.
{"formula": "Nb3MnB7", "space_group": "Cmcm", "property": "electric field gradients and quadrupole couplings", "method": {"name": "r²SCAN", "program": "dft", "known_error": "In our tests on 74 crystals, none a known magnet or with a U, 83 quadrupole couplings lay typically 10% from the measured ones, but small ones can be far off, and in four salts with nearly degenerate d orbitals Fe's Mössbauer splittings were mostly 1.6 to 3 times too large."}, "notes": ["The gradients are for atoms at rest. Vzz is the tensor's principal value of largest size. A coupling is the size of eQVzz/h, for the isotope's tabulated quadrupole moment Q (Stone, IAEA, INDC(NDS)-0833, 2021). A site's number counts its element's sites in the structure's order.", "The gradients are those of the magnetic state, whose order, uneven filling of the orbitals or slight distortion can give a site a gradient or an asymmetry that the structure's symmetry forbids. Where it makes a site's atoms differ, the largest is given. An NQR line leaves out the hyperfine field of that order, which would split it.", "The remaining notes are on the crystal's structure and ground state.", "r²SCAN can give a metal moments that are too large, or that the real one lacks, and can choose the wrong order."], "caution": "Some of these results are doubtful; see the notes after them.", "structure": {"cell": {"a": 3.157, "b": 14.38, "c": 8.851}, "sites": [["Nb", "4c", 0, 0.2483, 0.25], ["Nb", "8f", 0, 0.1071, 0.5535], ["Mn", "4c", 0, 0.0477, 0.25], ["B", "4c", 0, 0.4337, 0.25], ["B", "8f", 0, 0.2724, 0.5332], ["B", "8f", 0, 0.3671, 0.651], ["B", "8f", 0, 0.4851, 0.5931]], "relaxed_in": "r²SCAN", "starting_structure": "a calculated one from the Alexandria database"}, "values": {"sites": {"Nb1": {"Vzz_1e21_V_per_m2": 3.26, "asymmetry": 0.28, "isotope": "93Nb", "quadrupole_coupling_size_MHz": 25.2, "highest_NQR_line_MHz": 4.18}, "Nb2": {"Vzz_1e21_V_per_m2": -1.65, "asymmetry": 0.15, "isotope": "93Nb", "quadrupole_coupling_size_MHz": 12.8, "highest_NQR_line_MHz": 2.12}, "Mn": {"Vzz_1e21_V_per_m2": 3.32, "asymmetry": 0.68, "isotope": "55Mn", "quadrupole_coupling_size_MHz": 26.5, "highest_NQR_line_MHz": 7.39}, "B1": {"Vzz_1e21_V_per_m2": 0.23, "asymmetry": 0.6, "Vzz_axis": "along b", "isotope": "11B", "quadrupole_coupling_size_MHz": 0.224, "highest_NQR_line_MHz": 0.119}, "B2": {"Vzz_1e21_V_per_m2": -0.42, "asymmetry": 0.61, "Vzz_axis": "at 16° to its shortest bond (to B)", "isotope": "11B", "quadrupole_coupling_size_MHz": 0.414, "highest_NQR_line_MHz": 0.219}, "B3": {"Vzz_1e21_V_per_m2": -0.37, "asymmetry": 0.24, "Vzz_axis": "towards a neighbouring B", "isotope": "11B", "quadrupole_coupling_size_MHz": 0.358, "highest_NQR_line_MHz": 0.181}, "B4": {"Vzz_1e21_V_per_m2": -0.35, "asymmetry": 0.77, "Vzz_axis": "towards a neighbouring B", "isotope": "11B", "quadrupole_coupling_size_MHz": 0.346, "highest_NQR_line_MHz": 0.189}}}, "ground_state": {"method": "r²SCAN", "program": "dft", "energy_above_hull_meV_per_atom": 28, "magnetic_order": "antiferromagnetic"}, "notes_on_the_results": {"notes": ["By Löwdin's projections, B2's p orbital along the axis of Vzz holds 0.88 electrons, and the two across it 0.86 each on average; B3's p orbital along the axis of Vzz holds 0.87 electrons, and the two across it 0.88 each on average; B4's p orbital along the axis of Vzz holds 0.87 electrons, and the two across it 0.88 each on average. These counts move charge from anions to cations, so they compare only between sites with like neighbours, and to about 0.03 electron. In our tests an imbalance of under 0.2 electron followed the gradient poorly.", "At Nb1, Nb2 and Mn, a coarser mesh of k-points may change the gradient by up to a quarter, or by 0.04 × 10²¹ V/m² where it is small."]}, "run_times": {"this_property": ["r²SCAN single point with electric field gradients, 2 runs (44 atoms, spin-polarised): 66 s (144 k-points) and 86 s (252 k-points) on 16 vCPUs (AMD EPYC).", "r²SCAN single point (44 atoms, 240 k-points, spin-polarised): 84 s on 16 vCPUs (AMD EPYC).", "Together these used 63 vCPU-minutes."]}}